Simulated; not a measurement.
{"material": "amorphous Nb₀.₉Hf₀.₁O₂.₄₅ on monolayer MoS₂", "family": "amorphous insulators on monolayer channels", "design": {"channel": "MoS2", "host": "Nb", "guest": "Hf", "share": 0.1, "nitrogen": 0}, "what": "one periodic stack of amorphous Nb₀.₉Hf₀.₁O₂.₄₅ and monolayer MoS₂, with two interfaces", "formula": "Hf3Mo12Nb28H8O80S24", "method": "A stack is periodic, with one perfect trigonal prismatic sheet of 12 formula units between the two faces of a film of the insulator. The film was melted and quenched alone by the learned potential PET-MAD, with every mass set to 25 u, and four hydrogens on each face, which extra anions balance (two H₂O in an oxide). Restraints kept it within 21 Å, the anions apart, and each hydrogen on an anion near its face. That potential, with D3's dispersion, laid the sheet on the film and set the stack's height. Then r²SCAN+rVV10 relaxed its atoms for up to about eight steps at Γ, and r²SCAN at one other k-point lined up the sheet and the film's middle by the potentials at their atoms. The insulator's edges are medians over 6 cells of the glass alone, which PET-MAD quenched and r²SCAN relaxed. They are from PBE0 with 1/ε∞ of exact exchange, in one snapshot of PET-MAD's zero-point and 300 K vibrations. The sheet is cut from the 2H crystal, as r²SCAN+rVV10 relaxes that. Its edges are the free sheet's in HSE06, each moved as spin–orbit coupling moves r²SCAN's. The code is our DFT code, but for the crystal, the spin–orbit shifts and the glass's ε∞, which are VASP's.", "check_against_measurements": {"summary": "This method failed its check, against 20 barriers for holes by photoemission on MoS₂ and WS₂ of one or more layers. A change of insulator was 1.31 eV off (root mean square), where 0.5 was allowed and predicting no change gives 1.28. The values were 1.0 eV off, and the worst, one each of TiO₂ and ZnO, 2.5 eV. Three changes of channel on silica were 0.95 eV off, against 0.57. Six conduction edges by internal photoemission were from 0.4 eV too low to 1.4 eV too high. These figures are from before hydrogen was tethered to the anions in the melt. The channel's gap, which the barrier for electrons subtracts, is unchecked, as are the density, the permittivity and the bonds.", "properties": {}}, "caveats": ["The barriers rest on the dipoles of the film's faces, which the potential and the assumed amount of hydrogen set, and the standard errors leave that out. The potential feels no long-range field, and nothing keeps a film unpolarised. So a stack's barriers are for the film's middle, between faces whose own can differ by 2 eV. An insulator that is grown on a sheet may meet it quite differently, and its screening of the sheet's gap isn't included.", "A stack has a gap if r²SCAN gives it over 0.3 eV at its one k-point. The others are averaged in, and the mean is unsound if they are the majority.", "By our own rule, a cell is partly crystallised if its cations' strongest Bragg peak is over half a perfect crystal's. Glassy ones have 0.15 to 0.4 of it, and some lie between.", "The hybrid's gaps of these glasses can miss those of real films by about 2 eV either way. Silica's is 9.9 eV against a measured 8.9 (Afanas'ev and Stesmans, 2000).", "The quick quench leaves defects in some films, such as molecules of water, or silicon with under four anions."], "this_stack": {"electron_barrier_ev": 0.824, "hole_barrier_ev": 2.441, "r2scan_gap_at_one_k_point_ev": 2.075}, "mean_of_all_stacks": {"electron_barrier_ev": 0.423, "hole_barrier_ev": 2.842, "percent_with_a_gap": 100.0}, "partly_crystallised": false, "strongest_bragg_peak_of_the_cations": 0.242, "closest_pair_across_without_hydrogen": {"atoms": "S–O", "angstrom": 3.08}, "hydrogens_on_no_anion": 0, "oxygens_with_two_or_more_hydrogens": 1, "quench_ps": 13.8, "structure_from_learned_potential": {"lattice_angstrom": [[11.0, 0.0, 0.0], [-5.5, 9.526, 0.0], [0.0, 0.0, 26.339]], "sites_fractional": [["Mo", 0.159, 0.6723, 0.0564], ["S", 0.8254, 0.3375, 0.9974], ["S", 0.8254, 0.3378, 0.1153], ["Mo", 0.3265, 0.0049, 0.0563], ["S", 0.9926, 0.6716, 0.9974], ["S", 0.9925, 0.6717, 0.1154], ["Mo", 0.1596, 0.1707, 0.0563], ["S", 0.8268, 0.8381, 0.9976], ["S", 0.8274, 0.8389, 0.1156], ["Mo", 0.3272, 0.5049, 0.0566], ["S", 0.993, 0.1706, 0.9974], ["S", 0.9933, 0.1711, 0.1154], ["Mo", 0.494, 0.8381, 0.0568], ["S", 0.1584, 0.5046, 0.9985], ["S", 0.1586, 0.5049, 0.1148], ["Mo", 0.4934, 0.3379, 0.0564], ["S", 0.1601, 0.0047, 0.9973], ["S", 0.1602, 0.005, 0.1153], ["Mo", 0.661, 0.6718, 0.0569], ["S", 0.3265, 0.3381, 0.9974], ["S", 0.326, 0.3377, 0.115], ["Mo", 0.8269, 0.0045, 0.0564], ["S", 0.4955, 0.6724, 0.9982], ["S", 0.4937, 0.6713, 0.1158], ["Mo", 0.6592, 0.1708, 0.0564], ["S", 0.3272, 0.8382, 0.9975], ["S", 0.3264, 0.8386, 0.1154], ["Mo", 0.8262, 0.5047, 0.0564], ["S", 0.4931, 0.1711, 0.9973], ["S", 0.4929, 0.1712, 0.1154], ["Mo", 0.9933, 0.8384, 0.0564], ["S", 0.6602, 0.5055, 0.9975], ["S", 0.6602, 0.5048, 0.1156], ["Mo", 0.9913, 0.3362, 0.0564], ["S", 0.6602, 0.0045, 0.9976], ["S", 0.6605, 0.0053, 0.1156], ["O", 0.3584, 0.8299, 0.5056], ["O", 0.1634, 0.182, 0.4013], ["O", 0.6128, 0.4382, 0.3232], ["O", 0.0936, 0.3105, 0.5871], ["O", 0.9275, 0.3507, 0.4926], ["O", 0.0081, 0.0721, 0.7028], ["O", 0.9359, 0.1358, 0.5084], ["O", 0.1961, 0.1338, 0.4972], ["O", 0.2745, 0.966, 0.5865], ["O", 0.3746, 0.521, 0.6023], ["O", 0.2116, 0.2058, 0.7784], ["O", 0.6156, 0.7963, 0.4102], ["Nb", 0.6578, 0.9604, 0.5844], ["O", 0.6888, 0.1304, 0.5561], ["O", 0.5005, 0.402, 0.5313], ["O", 0.1476, 0.395, 0.6886], ["O", 0.6521, 0.9321, 0.5055], ["Nb", 0.6529, 0.4274, 0.4917], ["Nb", 0.2073, 0.0571, 0.3398], ["O", 0.0594, 0.7346, 0.8334], ["O", 0.8228, 0.707, 0.3597], ["Nb", 0.0927, 0.3983, 0.528], ["O", 0.0313, 0.7036, 0.5928], ["Nb", 0.5053, 0.7872, 0.4648], ["O", 0.5952, 0.1365, 0.3476], ["O", 0.4006, 0.463, 0.81], ["Nb", 0.7669, 0.1632, 0.4854], ["Nb", 0.44, 0.3912, 0.2966], ["O", 0.8625, 0.5555, 0.6705], ["Hf", 0.2456, 0.8223, 0.4372], ["O", 0.4839, 0.6797, 0.6993], ["Nb", 0.65, 0.9603, 0.8042], ["Nb", 0.2991, 0.3059, 0.4401], ["O", 0.4688, 0.371, 0.2274], ["Nb", 0.7423, 0.3859, 0.6285], ["Nb", 0.4059, 0.3363, 0.7599], ["Nb", 0.8228, 0.9715, 0.681], ["Nb", 0.0097, 0.0212, 0.4965], ["O", 0.9469, 0.8706, 0.543], ["O", 0.3395, 0.7947, 0.8569], ["O", 0.4416, 0.5607, 0.301], ["Nb", 0.877, 0.5886, 0.3979], ["O", 0.6316, 0.9552, 0.66], ["Nb", 0.4859, 0.0978, 0.7455], ["O", 0.474, 0.9386, 0.426], ["Nb", 0.381, 0.609, 0.8347], ["O", 0.3172, 0.6768, 0.4248], ["O", 0.7544, 0.0012, 0.7462], ["O", 0.7851, 0.4631, 0.5603], ["O", 0.3974, 0.989, 0.6775], ["O", 0.9991, 0.9835, 0.3358], ["O", 0.2289, 0.2433, 0.2977], ["Nb", 0.251, 0.7869, 0.5655], ["O", 0.5846, 0.0819, 0.8111], ["Nb", 0.9252, 0.6871, 0.5335], ["O", 0.2515, 0.4592, 0.2204], ["O", 0.4725, 0.6349, 0.5047], ["O", 0.2212, 0.9671, 0.2892], ["O", 0.4467, 0.8833, 0.7519], ["O", 0.6329, 0.219, 0.7109], ["O", 0.8156, 0.4176, 0.3715], ["O", 0.2203, 0.3912, 0.4852], ["O", 0.6106, 0.5114, 0.7463], ["O", 0.4454, 0.8504, 0.595], ["O", 0.4603, 0.2811, 0.4428], ["O", 0.3487, 0.1577, 0.7113], ["O", 0.8432, 0.3092, 0.6324], ["O", 0.7702, 0.7859, 0.6864], ["O", 0.4856, 0.2456, 0.791], ["O", 0.3694, 0.4615, 0.3949], ["O", 0.5612, 0.765, 0.8242], ["Nb", 0.5437, 0.5844, 0.5644], ["O", 0.1829, 0.5317, 0.3311], ["O", 0.2431, 0.6026, 0.7952], ["O", 0.4011, 0.4083, 0.6907], ["O", 0.8446, 0.0242, 0.6115], ["O", 0.6254, 0.5348, 0.6261], ["Nb", 0.5932, 0.5953, 0.6899], ["O", 0.1202, 0.6809, 0.7344], ["Nb", 0.2336, 0.3611, 0.6414], ["O", 0.6411, 0.7724, 0.5838], ["O", 0.1642, 0.5833, 0.5469], ["O", 0.3283, 0.5455, 0.9014], ["Hf", 0.4241, 0.8166, 0.6765], ["O", 0.2348, 0.1844, 0.6288], ["O", 0.6711, 0.2674, 0.4688], ["Nb", 0.5912, 0.9738, 0.3659], ["O", 0.6702, 0.5003, 0.4252], ["O", 0.9925, 0.9222, 0.7944], ["Nb", 0.3473, 0.61, 0.3568], ["O", 0.225, 0.7165, 0.6424], ["Nb", 0.8366, 0.8816, 0.3702], ["O", 0.1159, 0.788, 0.5017], ["O", 0.0816, 0.8777, 0.688], ["O", 0.4007, 0.2244, 0.3439], ["O", 0.7389, 0.9528, 0.3329], ["O", 0.4428, 0.8124, 0.3354], ["Nb", 0.2179, 0.774, 0.7961], ["O", 0.9155, 0.9222, 0.4369], ["Nb", 0.1188, 0.0239, 0.7492], ["O", 0.0705, 0.6864, 0.3986], ["O", 0.2545, 0.9539, 0.7771], ["O", 0.7958, 0.0254, 0.8528], ["Hf", 0.5907, 0.3027, 0.3799], ["O", 0.7249, 0.6302, 0.5214], ["Nb", 0.357, 0.1129, 0.6355], ["Nb", 0.0517, 0.7036, 0.672], ["O", 0.8824, 0.5686, 0.4731], ["O", 0.238, 0.9713, 0.3982], ["O", 0.5365, 0.2455, 0.617], ["O", 0.7519, 0.093, 0.4216], ["H", 0.395, 0.3567, 0.204], ["H", 0.3102, 0.5291, 0.2452], ["H", 0.1638, 0.4585, 0.2222], ["H", 0.1566, 0.2596, 0.2848], ["H", 0.2604, 0.5475, 0.9242], ["H", 0.3742, 0.8701, 0.8813], ["H", 0.8729, 0.0073, 0.8494], ["H", 0.0098, 0.7872, 0.8268]]}, "structure_after_r2scan": {"lattice_angstrom": [[11.0, 0.0, 0.0], [-5.5, 9.526, 0.0], [0.0, 0.0, 26.339]], "sites_fractional": [["Mo", 0.1888, 0.7155, 0.0635], ["S", 0.8552, 0.381, 0.0047], ["S", 0.8556, 0.3811, 0.1233], ["Mo", 0.3557, 0.0482, 0.0637], ["S", 0.0217, 0.7149, 0.0045], ["S", 0.0226, 0.7149, 0.1232], ["Mo", 0.1886, 0.2145, 0.0641], ["S", 0.855, 0.8809, 0.0048], ["S", 0.8561, 0.8816, 0.1235], ["Mo", 0.356, 0.5485, 0.0644], ["S", 0.0219, 0.2141, 0.0047], ["S", 0.0219, 0.2144, 0.1234], ["Mo", 0.5224, 0.8814, 0.0643], ["S", 0.1889, 0.5477, 0.005], ["S", 0.1881, 0.549, 0.1229], ["Mo", 0.5227, 0.3813, 0.064], ["S", 0.1887, 0.0482, 0.0046], ["S", 0.1892, 0.048, 0.1233], ["Mo", 0.6892, 0.7145, 0.0645], ["S", 0.3558, 0.3816, 0.005], ["S", 0.356, 0.3812, 0.1231], ["Mo", 0.8555, 0.0478, 0.0641], ["S", 0.5237, 0.7155, 0.0055], ["S", 0.5222, 0.7147, 0.1239], ["Mo", 0.6888, 0.2145, 0.064], ["S", 0.3566, 0.8818, 0.0043], ["S", 0.355, 0.8815, 0.1231], ["Mo", 0.8558, 0.548, 0.064], ["S", 0.5226, 0.2149, 0.0046], ["S", 0.5221, 0.2143, 0.1233], ["Mo", 0.0222, 0.8815, 0.064], ["S", 0.6892, 0.5484, 0.0049], ["S", 0.6892, 0.5474, 0.1236], ["Mo", 0.0217, 0.3807, 0.0639], ["S", 0.6888, 0.0476, 0.0048], ["S", 0.689, 0.0481, 0.1235], ["O", 0.3616, 0.8145, 0.5008], ["O", 0.1339, 0.1416, 0.4114], ["O", 0.598, 0.4175, 0.3315], ["O", 0.0785, 0.3131, 0.579], ["O", 0.9253, 0.3402, 0.4818], ["O", 0.9897, 0.049, 0.7012], ["O", 0.9409, 0.1326, 0.4999], ["O", 0.208, 0.1438, 0.5015], ["O", 0.2531, 0.9478, 0.5823], ["O", 0.3594, 0.5103, 0.5966], ["O", 0.1874, 0.1876, 0.7758], ["O", 0.6134, 0.7782, 0.4045], ["Nb", 0.6506, 0.9493, 0.5824], ["O", 0.6833, 0.1153, 0.5499], ["O", 0.4929, 0.392, 0.5316], ["O", 0.1169, 0.3772, 0.6815], ["O", 0.6531, 0.9186, 0.5018], ["Nb", 0.6499, 0.4061, 0.499], ["Nb", 0.2007, 0.0347, 0.3377], ["O", 0.0847, 0.7375, 0.8277], ["O", 0.8169, 0.6814, 0.3574], ["Nb", 0.0908, 0.3944, 0.5171], ["O", 0.0062, 0.6915, 0.59], ["Nb", 0.5088, 0.7753, 0.4602], ["O", 0.5837, 0.1216, 0.3452], ["O", 0.3722, 0.4391, 0.8112], ["Nb", 0.7645, 0.1482, 0.4806], ["Nb", 0.4264, 0.3768, 0.3065], ["O", 0.8604, 0.5294, 0.6704], ["Hf", 0.2421, 0.8023, 0.4339], ["O", 0.4543, 0.6655, 0.6934], ["Nb", 0.6187, 0.9483, 0.8029], ["Nb", 0.297, 0.2882, 0.4362], ["O", 0.4602, 0.3447, 0.2389], ["Nb", 0.7159, 0.3493, 0.6346], ["Nb", 0.3758, 0.3225, 0.7558], ["Nb", 0.802, 0.9584, 0.6823], ["Nb", 0.0277, 0.0332, 0.4828], ["O", 0.9542, 0.8855, 0.5318], ["O", 0.4038, 0.8389, 0.8447], ["O", 0.4425, 0.5542, 0.2983], ["Nb", 0.8673, 0.5686, 0.4002], ["O", 0.6132, 0.9391, 0.6586], ["Nb", 0.4712, 0.096, 0.7386], ["O", 0.472, 0.9208, 0.4211], ["Nb", 0.3865, 0.6037, 0.8339], ["O", 0.3175, 0.6577, 0.4205], ["O", 0.7391, 0.9888, 0.7487], ["O", 0.7442, 0.405, 0.562], ["O", 0.3831, 0.9829, 0.6731], ["O", 0.9954, 0.9571, 0.3325], ["O", 0.217, 0.2191, 0.3016], ["Nb", 0.2464, 0.7791, 0.5583], ["O", 0.5842, 0.0961, 0.7973], ["Nb", 0.927, 0.7024, 0.529], ["O", 0.193, 0.4, 0.2266], ["O", 0.4756, 0.6215, 0.4996], ["O", 0.2363, 0.9576, 0.288], ["O", 0.4382, 0.8791, 0.7477], ["O", 0.6117, 0.2328, 0.7001], ["O", 0.8084, 0.3977, 0.3748], ["O", 0.2257, 0.3867, 0.4769], ["O", 0.5814, 0.4993, 0.745], ["O", 0.4365, 0.8478, 0.5915], ["O", 0.4559, 0.2655, 0.4479], ["O", 0.3238, 0.1468, 0.7054], ["O", 0.8101, 0.2656, 0.6341], ["O", 0.7467, 0.7719, 0.6866], ["O", 0.4635, 0.2353, 0.7843], ["O", 0.3524, 0.429, 0.3838], ["O", 0.5555, 0.7426, 0.8071], ["Nb", 0.5331, 0.5722, 0.5631], ["O", 0.1805, 0.5284, 0.3234], ["O", 0.2346, 0.5966, 0.8028], ["O", 0.3725, 0.3968, 0.6881], ["O", 0.8315, 0.013, 0.6121], ["O", 0.6083, 0.5234, 0.6269], ["Nb", 0.5691, 0.5851, 0.6885], ["O", 0.1658, 0.6967, 0.723], ["Nb", 0.2103, 0.3498, 0.6352], ["O", 0.6287, 0.7623, 0.5811], ["O", 0.1505, 0.5774, 0.5361], ["O", 0.3707, 0.5898, 0.9048], ["Hf", 0.3985, 0.8035, 0.6714], ["O", 0.2065, 0.1724, 0.6239], ["O", 0.664, 0.2483, 0.4646], ["Nb", 0.5894, 0.9616, 0.3605], ["O", 0.6718, 0.487, 0.4314], ["O", 0.9884, 0.8976, 0.7923], ["Nb", 0.3418, 0.6002, 0.351], ["O", 0.2093, 0.6955, 0.6306], ["Nb", 0.8286, 0.8567, 0.366], ["O", 0.1248, 0.7935, 0.4983], ["O", 0.0638, 0.8511, 0.6857], ["O", 0.3814, 0.2093, 0.3565], ["O", 0.7385, 0.9417, 0.3295], ["O", 0.438, 0.8007, 0.3308], ["Nb", 0.2384, 0.7758, 0.7876], ["O", 0.9025, 0.893, 0.4313], ["Nb", 0.105, 0.0055, 0.746], ["O", 0.0621, 0.6596, 0.401], ["O", 0.2571, 0.9558, 0.7713], ["O", 0.7419, 0.0061, 0.8587], ["Hf", 0.583, 0.28, 0.3861], ["O", 0.7247, 0.6182, 0.5277], ["Nb", 0.3279, 0.0986, 0.6299], ["Nb", 0.0416, 0.6833, 0.6658], ["O", 0.8856, 0.5629, 0.4783], ["O", 0.2273, 0.9481, 0.3967], ["O", 0.504, 0.2244, 0.6112], ["O", 0.7445, 0.0767, 0.417], ["H", 0.4021, 0.3201, 0.2088], ["H", 0.2843, 0.4737, 0.2377], ["H", 0.1312, 0.4299, 0.2408], ["H", 0.1551, 0.2263, 0.2772], ["H", 0.2961, 0.5659, 0.9293], ["H", 0.3923, 0.8682, 0.8781], ["H", 0.8294, 0.0079, 0.8644], ["H", 0.0336, 0.7904, 0.8254]]}, "definitions": "The barrier for holes is the channel's valence edge less the insulator's, and that for electrons is the insulator's conduction edge less the channel's. By our own rule, the glass's valence edge passes over one filled level for every 20 anions, which in oxides usually puts it 0.2 to 0.7 eV under the highest, and with nitrogen can put it further. Its conduction edge passes over up to as many empty levels that are spread over fewer than ten atoms.", "run_times": ["r²SCAN and HSE06 on the channel in our DFT code, 2 runs (3 to 12 atoms): 8 to 30 s each on 16 vCPUs (AMD EPYC, Intel Xeon).", "melt, quench and vibrations of the glass with PET-MAD, 6 runs (100 atoms): 1,700 to 2,120 s each on 4 vCPUs (AMD EPYC).", "r²SCAN relaxation of the glass in our DFT code, 6 runs (100 atoms): 446 to 1,122 s each on 16 vCPUs (AMD EPYC, Intel Xeon).", "levels of the glass in our DFT code, once with HSE06 and twice with dielectric-dependent PBE0, 6 runs (100 atoms): 338 to 763 s each on 16 vCPUs (AMD EPYC, Intel Xeon).", "melt and quench of the film with PET-MAD, 16 runs (119 atoms): 1,902 to 2,332 s each on 4 vCPUs (AMD EPYC).", "relaxation of the sheet on the film with PET-MAD and D3, 16 runs (155 atoms): 272 to 881 s each on 4 vCPUs (AMD EPYC, Intel Xeon).", "r²SCAN+rVV10 relaxation of the stack in our DFT code, 16 runs (155 atoms): 71 to 237 s each on 16 vCPUs (AMD EPYC, Intel Xeon)."]}